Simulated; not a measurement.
{"formula": "TiFe", "space_group": "Pm-3m", "property": "the elastic constants, and the bulk, shear and Young's moduli", "method": {"name": "small strains, starting from the crystal as relaxed in optB86b-vdW", "program": "VASP 6.6.1", "run_in": "optB86b-vdW", "as_run": ["VASP strained the relaxed crystal, in optB86b-vdW."], "in_general": "The cell is strained slightly along each independent direction, its atoms are relaxed, and the elastic constants are read from the stresses, in the ground state's own method and magnetic order. The moduli are Hill's means for a dense polycrystal at 0 K. They say how a perfect crystal gives at first, and nothing of when it yields or breaks. Our DFT code, VASP or ABINIT gives the forces and stresses, and our own scripts fit the constants to them. Outside our DFT code they also relax the atoms, and they correct VASP's stress for its cutoff."}, "notes": ["VASP strained the relaxed crystal, in optB86b-vdW."], "structure": {"cell": {"a": 2.93}, "sites": [["Ti", "1a", 0, 0, 0], ["Fe", "1b", 0.5, 0.5, 0.5]], "relaxed_in": "optB86b-vdW", "starting_structure": "a measured one from the Crystallography Open Database"}, "values": {"bulk_modulus_in_GPa": 203, "shear_modulus_in_GPa": 101, "Young's_modulus_in_GPa": 259}, "notes_on_the_results": {"notes": ["Elastic constants in GPa (atoms relaxed under strains of about 2%): C₁₁ = 403, C₁₂ = 103, C₄₄ = 76.8.", "A polycrystal, by Hill's mean: bulk modulus 203 GPa, shear modulus 101 GPa, Young's modulus 259 GPa, Poisson's ratio 0.29."]}, "run_times": {"this_calculation": ["The learned potential PET-OMat, finite-difference Hessian to precondition DFT's relaxation, 2 runs (2 atoms): 1 s each on 4 vCPUs (AMD EPYC).", "VASP, optB86b-vdW relaxation in a fixed cell for the elastic constants, 2 runs (2 atoms, 28×28×28 k-mesh, 1 step): 4.7 to 5.2 min each on 16 vCPUs (Intel Xeon).", "Together these used 2.7 vCPU-hours."]}}